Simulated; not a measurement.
{"title": "Selective deposition: HfCp(NMe₂)₃ [(cyclopentadienyl)tris(dimethylamido)hafnium] on a layer of the inhibitor C₆H₆ [benzene] on bare W(110)", "layer": {"each_molecule_binds_by": "C₆H₆ → C₆H₅* + ½ H₂", "molecules_in_the_full_cell": 4, "molecules_per_nm2": 2.7, "note": "The layer is taken as given here, whether or not it would form and last at a process's temperature."}, "notation": "A star marks what is bound to the surface, and an inhibitor's group is written as its formula in square brackets.", "series": [{"series": "Selective deposition: HfCp(NMe₂)₃ [(cyclopentadienyl)tris(dimethylamido)hafnium] on a layer of C₆H₆ [benzene] on each surface", "what_changes": "the surface"}, {"series": "Selective deposition: each precursor on a layer of C₆H₆ [benzene] on bare W(110)", "what_changes": "the precursor"}, {"series": "Selective deposition: HfCp(NMe₂)₃ [(cyclopentadienyl)tris(dimethylamido)hafnium] on a layer of each inhibitor on bare W(110)", "what_changes": "the inhibitor"}], "method": {"slab": "The slab was cut from the bulk crystal, with 4 atomic layers. The lowest 2 are held at the bulk's places. Its pattern was then repeated in a wider cell. Learned potentials proposed the layer's packing. For this record DFT relaxed all but the 42 held atoms of the slab's 128 (W₈₄C₂₄H₂₀), in a periodic cell of 12.94 by 12.94 Å at 118° (1.48 nm²) that is 30 Å high. Those atoms and that height are the full layer's.", "dft": "Plane-wave PAW DFT, with a cutoff of 510 eV (around which the plane waves fade out), a 2×2 mesh of k-points shifted from Γ by 0.5 and 0.5 of a step, Gaussian smearing of 0.2 eV and a dipole correction. Each gas is one molecule in a box, at the same cutoff. Structures were converged on r²SCAN+rVV10's own forces, to 0.05 eV/Å, or at worst 0.1, unless a doubt says otherwise, by our optimiser, in which a learned potential only chooses the next point. Each energy is then a single point with a search for lower electronic states, magnetic ones included. The values in optB88-vdW and rev-vdW-DF2 are such single points on r²SCAN+rVV10's structures, and not those methods' own minima or saddles.", "search": "The structures were proposed by the potential PET-MAD (PET-MAD-S 1.6, learned from r²SCAN without spin), with D3(BJ) added. For binding, the whole precursor was dropped on the layer from up to 32 starts, and the lowest were briefly annealed with the layer. A reaction's own start counts as bound too, unless the potential's way in to it has a hump that would hinder it. A lower start behind such a hump is noted, or listed as a reaction if it binds by over 1.8 eV. Each search's energies count from the lowest, in DFT, of a few forms of the layer alone, among them any lower one that it had itself made. These reactions were searched, unless a note says otherwise: the sort that is fastest on the clean face and up to two others, at the roomiest places that the layer leaves, and the likeliest of a few sorts of attack on the inhibitor. For each, the precursor was lowered into the layer from up to 32 starts, held with its bonds half made, and annealed. The lowest structures were climbed to saddles, or scanned along those bonds. Where the top was low, the precursor was also drawn back out by stages, to look for a higher point on its way in. DFT then converged the best path's top and its products, but didn't follow the path between them. A saddle has a negative curvature in DFT along the reacting bonds, and may have soft unstable motions besides. Where none was reached, the top is a structure that springs held, without the springs' energy, which can lie above or below the true saddle. Where the way in has a top too, the values are for the one whose free energy at 500 K is estimated to be higher, and each rate takes whichever is higher by its own method and temperature. A second learned potential also annealed some of the best structures, and its structure is used where DFT found that clearly lower. A lower pose or path, or another reaction altogether, may exist.", "states": "All of these are r²SCAN+rVV10's, unless a key names another method. An atom's number is its place in the cell, and a bonded neighbour is any atom within about 1.3 times the sum of the covalent radii, which at a saddle can be a mere contact. Energies count from the surface before the step, with any arriving gas far away. Atoms' moments are Hirshfeld's. The dipole is the whole cell's, and is positive where its positive end is on top. The room above a site is the mean distance to the inhibitors' nearest heavy atom from points 1.5, 3 and 4.5 Å above it, each counted up to 6 Å. Positions are those of the precursor and the atoms that hold it, with the vacuum along +z.", "rates": "Rates are by transition-state theory, from each named method's energies on r²SCAN+rVV10's structures, with a value for each temperature. The spread is the range of the methods' logarithms. rev-vdW-DF2 and optB88-vdW are close kin, so their agreement shows little. Gases are ideal, with their translation, rigid rotation, symmetry number and spin. Estimated vibrations come from a rule of ours, which turns a gas's rigid motions into soft vibrations and is fitted to calculated ones, so their prefactors are only typical ones. On 919 calculated states, most of them outside that fit, it misses the free energy's thermal part by 12% on average (about 13-fold in a rate at 280 °C), and by far more with bulky ligands, so it's shifted to match a like calculated state where there is one. For a bulky precursor that is bonded or reacting on an insulator's layer, that shift instead comes from fits of ours to how tightly its structure is held, made on about 4,000 calculated states. With each face left out in turn, they miss those states' thermal part by 5% on average (about threefold in a rate at 250 °C). They're less sure in the most crowded states, and at a top that is no saddle. On a conductor's layer the same fits are used, and are less sure, since they were made on insulators. They're corrected there by half of their mean miss on the clean face, for that precursor or else for others. Every site is taken to cover 0.2 nm², to match the calculated one, to ignore its neighbours and to trap each molecule that strikes it while it's empty. Desorption follows from that by detailed balance. “At once” marks a constant over kT/h, about 10¹³ s⁻¹, where this theory fails and no spread is given. A reaction's rate is how fast an unreacted site is converted for good, if that were its only reaction. A product can fall back until its by-product leaves, or until a further step uses it up, which is assumed to take a second. Only the time that a site spends unreacted is counted, so a rate can exceed that step's. An H atom that splits off an arriving molecule on a metal is assumed not to return. The rate includes the wait for a molecule, so it can't exceed the collisions, and methods that all reach that limit may still differ on the barrier. Tunnelling, other conformers and a weakly bound molecule's free gliding are left out, so the spread isn't the whole error. These are single steps on an ideal face, and not rates of growth."}, "known_errors": ["This method's transition states missed our check against measurements: r²SCAN+rVV10 put 18 of 19, mostly of small molecules on silicon and metals, lower against the gas than experiments do, and was off by 0.38 eV on average (76% of their mean size, or 3.7 decades in a rate at 250 °C), and rev-vdW-DF2 by 0.30 eV (59%). A second check judged r²SCAN+rVV10's mean errors by pass marks that we fixed beforehand. Its measurements are mostly of small molecules, and its desorptions mostly of weakly bound ones, near 200 K. The 55 free-energy barriers to desorption from metals were 22% off, mostly too high, which passes, but is no better than guessing one value for all (rev-vdW-DF2 was 30% off, mostly too low, and misses). Without Au and Ag r²SCAN+rVV10's error is 32%, which would miss. The 31 on bare oxides and graphite were 18% off, which passes (rev-vdW-DF2 was 29% off, and misses). The 20 prefactors of desorption were 1.5 decades off, mostly too high, which only just passes, but is no better than guessing one value for all. The 16 free-energy barriers to a first reaction on metals were 26% off, mostly too low, which misses (rev-vdW-DF2 was 26% off, mostly too low, and misses). The 14 free-energy barriers to a layer's decomposition on metals were 51% off, mostly too high, which misses, and is no better than guessing one value for all (rev-vdW-DF2 was 50% off, and misses). The worst was four times too high, in a perfect layer that left its fragments no free site, and 3 more layers gave no value. The 10 chances that a precursor reacts at a collision were 4.2 decades off, too high in 8, which misses, and is no better than guessing one value for all (rev-vdW-DF2 was 4.0 decades off, too high in 8, and misses). About half of those references are our estimates from the dose that saturates a face, whereas the calculation is for its best site. The 12 chances that H₂ or CH₄ reacts at a collision with a metal were 1.6 decades off, too high in 12, which passes (rev-vdW-DF2 was 1.0 decades off, too high in 10, and passes). The 43 full layers' densities were 27% off, which misses. On metals the outcome was right for 42 of 43 molecules that react on heating, and 18 of 27 that leave whole, which misses. Another 5 of its slowest cases hadn't ended. No rate was checked for a precursor of Mo, Ru or Hf, on a native oxide, or for any precursor on a layer.", "The layer is one packing in a small periodic cell, on an ideal slab, and a missing molecule repeats in every cell. A real layer has a range of gaps, and boundaries and dirt, and can spread aside to make room. A co-reactant can also change it, as by hydrolysing a silane's remaining ligands. So these numbers don't say whether a real film grows. No barrier in a layer has been checked against a measurement.", "Forty cases on layers were searched again, from another seed and with twice the effort. In r²SCAN+rVV10, 76 bound states moved by 0.06 eV on average (5% of the binding), and three were lower by 0.2 to 0.9 eV. 126 reactions' tops moved by 0.15 eV (13% of their mean distance from the gas's level): 12 were lower by 0.2 to 1.3 eV, and 14 higher by 0.2 to 1.0. So the fastest rate at 250 °C moved over a hundredfold on 17 of 75 faces. Both searches share their potentials and their rules for sites, and can miss the same path.", "Outside the rates, energies are electronic ones, extrapolated to no smearing, with no zero-point, thermal or entropy terms and no spin–orbit coupling. They hold for this slab and coverage, and the slab's size wasn't varied for this case.", "These are calculated steps on ideal slabs, and no forecast of whether or where a film grows, even where the methods agree. A rule that we built on such steps called 22 of 50 published cases of selective deposition rightly (44%), where always saying “no selectivity” gets 25."], "on_the_full_layer": {"the_layer_alone": {"room_above_the_roomiest_site_Å": 2.8, "work_function_eV": 3.51, "dipole_e_Å": 1.27}, "binding": {"value": {"quantity": "adsorption energy of the whole precursor, which is negative where it binds", "eV": {"r²SCAN+rVV10": -0.91, "optB88-vdW": -1.05, "rev-vdW-DF2": -0.79}, "agreement": "The slab's 3 methods with dispersion agree on the sign, and span 0.26 eV, or 29% of r²SCAN+rVV10's value."}, "held_by": "no bond or hydrogen bond, going by distances", "shortest_distances_Å": {"its H to an inhibitor's H": 2.18}, "height_of_its_Hf_above_the_undisturbed_layer's_highest_heavy_atom_Å": 3.9, "bader_charge_of_the_bound_molecule_e": -0.01}, "reactions": [{"sort": "scission of one of its C–H bonds", "equation": "HfCp(NMe₂)₃ → C₁₁H₂₂HfN₃* + H*, by C–H scission", "outcome": "DFT converged a saddle, which in the learned potential leads from the whole precursor to the products. On the way in between the inhibitors, the potential found no hump that lay above both its own top of the reaction and a level 1.1 eV under the gas.", "doubts": ["Some of these results are doubtful; see the notes after them."], "values": [{"quantity": "energy of the saddle, from the layer and the gas apart", "eV": {"r²SCAN+rVV10": 0.69, "optB88-vdW": 0.54, "rev-vdW-DF2": 0.74}, "agreement": "The slab's 3 methods with dispersion agree on the sign, and span 0.20 eV, or 29% of r²SCAN+rVV10's value."}, {"quantity": "barrier, from the bound precursor to the saddle", "eV": {"r²SCAN+rVV10": 1.6, "optB88-vdW": 1.59, "rev-vdW-DF2": 1.53}, "agreement": "The slab's 3 methods with dispersion span 0.07 eV, or 4% of r²SCAN+rVV10's value."}, {"quantity": "that top less the same reaction's on the clean face, each from its own reactants apart, in its own cell and at its own best site, which needn't be the same one", "eV": {"r²SCAN+rVV10": 4.64, "optB88-vdW": 3.51, "rev-vdW-DF2": 4.07}, "agreement": "The slab's 3 methods with dispersion agree on the sign, and span 1.13 eV, or 24% of r²SCAN+rVV10's value."}, {"quantity": "reaction energy with all the products on the surface, from the layer and the gas apart", "eV": {"r²SCAN+rVV10": 0.2, "optB88-vdW": 0.04, "rev-vdW-DF2": 0.28}, "agreement": "The slab's 3 methods with dispersion agree on the sign, and span 0.24 eV, or 120% of r²SCAN+rVV10's value."}], "states": [{"state": "the reaction's top", "energy_eV": 0.69, "lengths_Å": {"C151–H157": 1.95, "H157–W82": 1.87, "C151–W82": 3.75}, "height_of_its_Hf_above_the_undisturbed_layer's_highest_heavy_atom_Å": 3.5, "bonded_neighbours_Å": {"W82": "H157 1.87, 10 W at 2.66 to 3.17", "C151": "H156 1.08, H155 1.09, N150 1.32", "H157": "W82 1.87"}, "bader_charges_e": {"W82": 0.23, "C151": 0.59, "H157": -0.33}, "work_function_eV": 2.42, "dipole_e_Å": 2.16}, {"state": "the products on the surface", "energy_eV": 0.2, "lengths_Å": {"C151–H157": 5.52, "H157–W82": 2.0, "C151–W82": 5.73}, "height_of_its_Hf_above_the_undisturbed_layer's_highest_heavy_atom_Å": 4.0, "bonded_neighbours_Å": {"W82": "H157 2.00, 10 W at 2.60 to 3.14", "C151": "H156 1.08, H155 1.08, N150 1.33", "H157": "W66 1.87, W78 1.99, W82 2.00"}, "bader_charges_e": {"W82": 0.14, "C151": 0.52, "H157": -0.47}, "moments_muB": {"cell": -0.55, "W82": 0.0, "C151": -0.3, "H157": 0.0}, "work_function_eV": 2.63, "dipole_e_Å": 1.98}], "positions_Å": {"the reaction's top": "W82 -0.41 5.52 12.69; Hf129 1.11 3.53 18.59; C130 -0.38 2.17 20.04; C131 -1.21 3.12 19.40; C132 -0.88 4.40 19.90; C133 0.15 4.25 20.84; C134 0.48 2.88 20.92; H135 -0.37 1.11 19.86; H136 -1.96 2.90 18.65; H137 -1.34 5.33 19.60; H138 0.64 5.05 21.39; H139 1.25 2.43 21.54; C140 0.40 1.25 16.85; N141 1.51 1.83 17.58; C142 2.64 0.93 17.65; H143 0.08 0.29 17.28; H144 0.65 1.08 15.79; H145 -0.47 1.92 16.85; H146 3.47 1.39 18.18; H147 3.00 0.66 16.64; H148 2.38 -0.01 18.16; C149 0.96 6.53 17.84; N150 0.57 5.22 17.31; C151 -0.41 5.19 16.43; H152 1.06 6.48 18.93; H153 0.22 7.30 17.59; H154 1.93 6.82 17.43; H155 -1.08 6.04 16.33; H156 -0.74 4.23 16.05; H157 -0.17 5.63 14.54; C158 3.75 4.24 18.18; N159 2.89 4.06 19.34; C160 3.57 4.35 20.57; H161 4.10 5.28 18.09; H162 3.22 4.00 17.24; H163 4.62 3.58 18.21; H164 2.92 4.20 21.43; H165 4.46 3.71 20.70; H166 3.92 5.40 20.60"}, "notes_on_the_results": {"doubts": ["Its product has a HfC₁₁H₂₂N₃ with no bond to the face or the layer. Whether that would stay wasn't calculated."]}}, {"sort": "scission of its Hf–NMe₂ bond", "equation": "HfCp(NMe₂)₃ → Hf(C₅H₅)(NMe₂)₂* + NMe₂*"}], "not_searched": ["No attack on the inhibitor was searched, since none of the usual sorts suits it and this precursor.", "The clean face's reaction HfCp(NMe₂)₃ → Hf(NMe₂)₃* + C₅H₅* wasn't searched here."], "rates": {"celsius": [150, 250, 350], "gas_pressure_Pa": 10, "log10_collisions_with_a_site_per_second": [4.1, 4.1, 4.0], "the_whole_molecule": {"vibrations": "estimated", "entropy_of_adsorption_J_per_mol_K_at_250_C_and_1_bar": -215, "desorption": {"log10_prefactor_per_second_at_250_C": 19.1, "arrhenius_activation_energy_eV_at_250_C": {"r²SCAN+rVV10": 0.8, "rev-vdW-DF2": 0.67, "optB88-vdW": 0.94}, "log10_rate_constant_per_second": {"r²SCAN+rVV10": [9.6, 11.4, 12.6], "rev-vdW-DF2": [11.1, 12.6, "at once"], "optB88-vdW": [7.9, 10.0, 11.5], "spread": [3.2, 2.6, null]}}, "log10_share_of_sites_taken_if_it_did_not_react": {"r²SCAN+rVV10": [-5.4, -7.3, -8.6], "rev-vdW-DF2": [-6.9, -8.5, -9.6], "optB88-vdW": [-3.8, -6.0, -7.4], "spread": [3.1, 2.5, 2.2]}}, "reactions": [{"equation": "HfCp(NMe₂)₃ → C₁₁H₂₂HfN₃* + H*, by C–H scission", "note": "By r²SCAN+rVV10 at 150 °C its H could return within a second, so its rate holds only if that H is carried off.", "vibrations": "estimated", "over_its_transition_state_from_the_bound_molecule": {"log10_prefactor_per_second_at_250_C": 12.2, "arrhenius_activation_energy_eV_at_250_C": {"r²SCAN+rVV10": 1.4, "rev-vdW-DF2": 1.32, "optB88-vdW": 1.38}, "log10_rate_constant_per_second": {"r²SCAN+rVV10": [-4.5, -1.3, 0.9], "rev-vdW-DF2": [-3.6, -0.6, 1.5], "optB88-vdW": [-4.3, -1.2, 1.0], "spread": [0.9, 0.7, 0.6]}}, "log10_reverse_rate_constant_per_second": {"r²SCAN+rVV10": [6.1, 7.3, 8.1], "rev-vdW-DF2": [6.5, 7.6, 8.3], "optB88-vdW": [6.1, 7.3, 8.1], "spread": [0.4, 0.3, 0.2]}, "log10_chance_that_a_colliding_molecule_reacts_before_it_leaves": {"r²SCAN+rVV10": [-14.0, -12.7, -11.8], "rev-vdW-DF2": [-14.6, -13.2, -12.2], "optB88-vdW": [-12.2, -11.2, -10.5], "spread": [2.4, 2.0, 1.7]}, "log10_rate_per_site_per_second_if_it_were_the_only_reaction": {"r²SCAN+rVV10": [-9.9, -8.6, -7.7], "rev-vdW-DF2": [-10.5, -9.1, -8.1], "optB88-vdW": [-8.0, -7.1, -6.5], "spread": [2.5, 2.0, 1.6]}}, {"equation": "HfCp(NMe₂)₃ → Hf(C₅H₅)(NMe₂)₂* + NMe₂*"}]}}, "on_the_layer_with_one_molecule_missing": {"the_layer_alone": {"room_above_the_roomiest_site_Å": 4.7, "work_function_eV": 3.68, "dipole_e_Å": 1.12}, "binding": {"value": {"quantity": "adsorption energy of the whole precursor, which is negative where it binds", "eV": {"r²SCAN+rVV10": -2.2, "optB88-vdW": -1.71, "rev-vdW-DF2": -1.77}, "agreement": "The slab's 3 methods with dispersion agree on the sign, and span 0.49 eV, or 22% of r²SCAN+rVV10's value."}, "held_by": "bonding of its C to the face's W", "shortest_distances_Å": {"its C to the face's W": 2.15}, "height_of_its_Hf_above_the_undisturbed_layer's_highest_heavy_atom_Å": 1.8, "bader_charge_of_the_bound_molecule_e": -1.11}, "reactions": [{"sort": "scission of one of its C–H bonds", "equation": "HfCp(NMe₂)₃ → C₁₁H₂₂HfN₃* + H*, by C–H scission", "outcome": "DFT converged a saddle, which in the learned potential leads from the whole precursor to the products. On the way in between the inhibitors, the potential found no hump that lay above both its own top of the reaction and a level 1.1 eV under the gas.", "values": [{"quantity": "energy of the saddle, from the layer and the gas apart", "eV": {"r²SCAN+rVV10": -0.76, "optB88-vdW": -0.62, "rev-vdW-DF2": -0.5}, "agreement": "The slab's 3 methods with dispersion agree on the sign, and span 0.26 eV, or 34% of r²SCAN+rVV10's value."}, {"quantity": "barrier, from the bound precursor to the saddle", "eV": {"r²SCAN+rVV10": 1.44, "optB88-vdW": 1.09, "rev-vdW-DF2": 1.27}, "agreement": "The slab's 3 methods with dispersion span 0.35 eV, or 24% of r²SCAN+rVV10's value."}, {"quantity": "that top less the same reaction's on the clean face, each from its own reactants apart, in its own cell and at its own best site, which needn't be the same one", "eV": {"r²SCAN+rVV10": 3.19, "optB88-vdW": 2.35, "rev-vdW-DF2": 2.83}, "agreement": "The slab's 3 methods with dispersion agree on the sign, and span 0.84 eV, or 26% of r²SCAN+rVV10's value."}, {"quantity": "reaction energy with all the products on the surface, from the layer and the gas apart", "eV": {"r²SCAN+rVV10": -2.09, "optB88-vdW": -1.7, "rev-vdW-DF2": -1.62}, "agreement": "The slab's 3 methods with dispersion agree on the sign, and span 0.47 eV, or 22% of r²SCAN+rVV10's value."}], "states": [{"state": "the reaction's top", "energy_eV": -0.76, "lengths_Å": {"C119–H124": 1.42, "H124–W79": 1.85, "C119–W79": 2.29}, "height_of_its_Hf_above_the_undisturbed_layer's_highest_heavy_atom_Å": 2.2, "bonded_neighbours_Å": {"W79": "H124 1.85, C119 2.29, 10 W at 2.72 to 3.17", "C119": "C120 1.45, C123 1.46, W79 2.29, W80 2.56, Hf118 2.77", "H124": "W79 1.85"}, "bader_charges_e": {"W79": 0.21, "C119": -0.43, "H124": -0.1}, "work_function_eV": 3.2, "dipole_e_Å": 1.52}, {"state": "the products on the surface", "energy_eV": -2.09, "lengths_Å": {"C119–H124": 2.89, "H124–W79": 2.03, "C119–W79": 2.21}, "height_of_its_Hf_above_the_undisturbed_layer's_highest_heavy_atom_Å": 1.8, "bonded_neighbours_Å": {"W79": "H124 2.03, C119 2.21, 10 W at 2.73 to 3.18", "C119": "C123 1.47, C120 1.47, W79 2.21, W80 2.49, Hf118 2.56", "H124": "W83 1.91, W78 2.02, W79 2.03"}, "bader_charges_e": {"W79": 0.41, "C119": -0.59, "H124": -0.49}, "work_function_eV": 3.22, "dipole_e_Å": 1.5}], "positions_Å": {"the reaction's top": "W79 7.14 8.75 12.73; W80 6.96 11.47 12.68; Hf118 7.69 9.56 17.31; C119 6.85 9.88 14.69; C120 5.72 9.57 15.56; C121 5.56 10.59 16.52; C122 6.60 11.53 16.36; C123 7.40 11.11 15.26; H124 7.97 9.08 14.35; H125 5.09 8.71 15.45; H126 4.77 10.64 17.26; H127 6.73 12.43 16.94; H128 8.38 11.50 15.01; C129 8.21 6.85 18.40; N130 7.68 7.52 17.21; C131 6.97 6.56 16.40; H132 7.41 6.33 18.95; H133 8.97 6.11 18.13; H134 8.67 7.57 19.09; H135 6.73 6.97 15.41; H136 7.58 5.65 16.25; H137 6.04 6.24 16.88; C138 7.61 10.60 20.28; N139 7.06 9.78 19.23; C140 5.83 9.14 19.64; H141 8.55 11.05 19.96; H142 6.92 11.42 20.57; H143 7.80 10.01 21.19; H144 5.04 9.87 19.88; H145 5.44 8.49 18.85; H146 5.98 8.51 20.53; C147 9.96 11.65 17.55; N148 9.59 10.25 17.56; C149 10.70 9.44 18.03; H150 10.80 11.85 16.87; H151 9.12 12.29 17.25; H152 10.27 11.99 18.55; H153 10.49 8.38 17.90; H154 10.91 9.63 19.09; H155 11.62 9.66 17.47"}}], "not_searched": ["No further reaction was searched, since in the learned potential the precursor reacts freely with the face itself."], "rates": {"celsius": [150, 250, 350], "gas_pressure_Pa": 10, "log10_collisions_with_a_site_per_second": [4.1, 4.1, 4.0], "the_whole_molecule": {"vibrations": "estimated", "entropy_of_adsorption_J_per_mol_K_at_250_C_and_1_bar": -252, "desorption": {"log10_prefactor_per_second_at_250_C": 21.0, "arrhenius_activation_energy_eV_at_250_C": {"r²SCAN+rVV10": 2.25, "rev-vdW-DF2": 1.82, "optB88-vdW": 1.75}, "log10_rate_constant_per_second": {"r²SCAN+rVV10": [-5.7, -0.6, 2.9], "rev-vdW-DF2": [-0.7, 3.5, 6.3], "optB88-vdW": [0.1, 4.2, 6.9], "spread": [5.8, 4.8, 4.0]}}, "log10_share_of_sites_taken_if_it_did_not_react": {"r²SCAN+rVV10": [0.0, 0.0, 0.0], "rev-vdW-DF2": [0.0, -0.1, -2.3], "optB88-vdW": [0.0, -0.3, -2.8], "spread": [0.0, 0.3, 2.8]}}, "reactions": [{"equation": "HfCp(NMe₂)₃ → C₁₁H₂₂HfN₃* + H*, by C–H scission", "note": "By r²SCAN+rVV10 at 250 °C its H could return within a second, so its rate holds only if that H is carried off.", "vibrations": "estimated", "over_its_transition_state_from_the_bound_molecule": {"log10_prefactor_per_second_at_250_C": 14.2, "arrhenius_activation_energy_eV_at_250_C": {"r²SCAN+rVV10": 1.4, "rev-vdW-DF2": 1.24, "optB88-vdW": 1.05}, "log10_rate_constant_per_second": {"r²SCAN+rVV10": [-2.5, 0.6, 2.8], "rev-vdW-DF2": [-0.5, 2.3, 4.2], "optB88-vdW": [1.7, 4.1, 5.7], "spread": [4.2, 3.5, 2.9]}}, "log10_reverse_rate_constant_per_second": {"r²SCAN+rVV10": [-2.1, 1.0, 3.2], "rev-vdW-DF2": [0.4, 3.1, 4.9], "optB88-vdW": [0.9, 3.5, 5.2], "spread": [3.0, 2.5, 2.0]}, "log10_chance_that_a_colliding_molecule_reacts_before_it_leaves": {"r²SCAN+rVV10": [0.0, 0.0, -0.3], "rev-vdW-DF2": [-0.2, -1.3, -2.1], "optB88-vdW": [0.0, -0.3, -1.2], "spread": [0.2, 1.3, 1.8]}, "log10_rate_per_site_per_second": {"r²SCAN+rVV10": [-2.5, 0.6, 2.8], "rev-vdW-DF2": [-0.5, 2.2, 1.9], "optB88-vdW": [1.7, 3.6, 2.9], "spread": [4.2, 3.0, 1.0]}}]}}, "run_times": ["annealing of the layer with the learned potential PET-MAD and D3(BJ), 2 runs (117 to 128 atoms): 222 to 245 s each on 16 vCPUs (Intel Xeon).", "search for the precursor's poses on the layer with the learned potential PET-MAD and D3(BJ), 2 runs (155 to 166 atoms): 961 to 1,209 s each on 16 vCPUs (AMD EPYC).", "search for the precursor's reaction in the layer with the learned potential PET-MAD and D3(BJ), 3 runs (155 to 166 atoms): 2,898 to 4,233 s each on 16 vCPUs (AMD EPYC).", "r²SCAN+rVV10 relaxation of a molecule in the DFT code, with the learned potential PET-MAD choosing the steps (38 atoms): 99 s on 16 vCPUs (AMD EPYC).", "r²SCAN+rVV10 single point of a molecule in the DFT code, with a search for lower electronic states (38 atoms): 65 s on 16 vCPUs (AMD EPYC).", "r²SCAN+rVV10 relaxation, with the learned potential PET-MAD choosing the steps, 11 runs (117 to 166 atoms): 47 to 916 s each on 16 vCPUs (AMD EPYC, Intel Xeon).", "anneals by molecular dynamics, and relaxations with a learned potential, and not DFT, 6 runs (155 to 166 atoms): 157 to 231 s each on one shared H100.", "r²SCAN+rVV10 single point, with a search for lower electronic states, 9 runs (117 to 166 atoms): 764 to 3,160 s each on 16 vCPUs (AMD EPYC, Intel Xeon).", "r²SCAN+rVV10 search for a saddle in the DFT code, with the learned potential PET-MAD choosing the steps, 3 runs (155 to 166 atoms): 407 to 1,143 s each on 16 vCPUs (AMD EPYC, Intel Xeon).", "r²SCAN+rVV10 relaxation, with the learned potential PET-MAD choosing the steps (166 atoms): 720 s on 32 vCPUs (Intel Xeon).", "r²SCAN+rVV10 single point, with a search for lower electronic states (166 atoms): 894 s on 32 vCPUs (Intel Xeon).", "r²SCAN+rVV10 held relaxation, with the learned potential PET-MAD choosing the steps (166 atoms): 461 s on 16 vCPUs (AMD EPYC).", "rev-vdW-DF2 single point, with a search for lower electronic states, 8 runs (117 to 166 atoms): 380 to 1,696 s each on 16 vCPUs (AMD EPYC, Intel Xeon).", "optB88-vdW single point, with a search for lower electronic states, 8 runs (117 to 166 atoms): 508 to 980 s each on 16 vCPUs (AMD EPYC, Intel Xeon).", "rev-vdW-DF2 single point of a molecule in the DFT code, with a search for lower electronic states (38 atoms): 35 s on 16 vCPUs (AMD EPYC).", "optB88-vdW single point of a molecule in the DFT code, with a search for lower electronic states (38 atoms): 25 s on 16 vCPUs (AMD EPYC).", "rev-vdW-DF2 single point, with a search for lower electronic states (166 atoms): 726 s on 32 vCPUs (Intel Xeon).", "optB88-vdW single point, with a search for lower electronic states (166 atoms): 446 s on 32 vCPUs (AMD EPYC)."]}